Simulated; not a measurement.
{"formula": "KRhPbH6", "space_group": "F-43m", "property": "effective masses", "method": {"name": "r²SCAN without spin–orbit coupling or phonons, as the bare bands' conductivity masses, averaged over each edge's carriers at 300 K", "program": "The DFT code and BoltzTraP2 26.3.1", "known_error": "We have no test on the edges of a gap that may lie between d levels, whose masses depend strongly on the functional."}, "notes": ["The distance to the next band is the least at one k-point, among the states within 0.1 eV of the edge.", "Spin–orbit coupling on its heavy atoms can change the masses markedly.", "The remaining notes are on the crystal's structure and ground state.", "The gap in r²SCAN is typically 20 to 30% too narrow, by our tests.", "With spin–orbit coupling a gap in r²SCAN is usually too narrow, so it needn't be nearer the real one than the gap without."], "caution": "Some of these results are doubtful; see the notes after them.", "values": {"electron_mass_mₑ": 0.52, "electron_density_of_states_mass_mₑ": 1.1, "effective_density_of_conduction_states_at_300_K_per_cm3": 2.9e+19, "conduction_bottom_at": "X", "distance_to_the_next_conduction_band_eV": 2.72, "hole_mass_mₑ": 1.5, "hole_density_of_states_mass_mₑ": 5.0, "effective_density_of_valence_states_at_300_K_per_cm3": 2.8e+20, "valence_top_at": "W", "distance_to_the_next_valence_band_eV": 0.83}, "structure": {"cell": {"a": 7.673}, "sites": [["K", "4a", 0, 0, 0], ["Rh", "4c", 0.25, 0.25, 0.25], ["Pb", "4b", 0.5, 0.5, 0.5], ["H", "24g", 0.0333, 0.25, 0.25]], "relaxed_in": "r²SCAN", "starting_structure": "a calculated one, made by putting other elements into a structure from the Materials Project or the Crystallography Open Database and relaxing it with the learned potential PET-OMat"}, "ground_state": {"method": "r²SCAN", "program": "dft", "energy_above_hull_meV_per_atom": 52, "magnetic_order": "none"}, "notes_on_the_results": {"notes": ["With spin–orbit coupling the conduction bottom is at Γ, so the electrons' masses may differ from these."]}, "run_times": {"this_property": ["r²SCAN single point with band energies, 3 runs (9 atoms, 5×5×5 k-mesh): from 8 s (bands at 29 k-points) to 13 s (bands at 90 k-points) on 4 vCPUs (Intel Xeon), summing to 30 s.", "r²SCAN single point with band energies, 2 runs (9 atoms, 5×5×5 k-mesh, bands at 320 k-points): 8 to 12 s each on 16 vCPUs (Intel Xeon).", "BoltzTraP2, band interpolation and Boltzmann transport (9 atoms, 2 bands, 247 irreducible k-points): 3 s on 4 vCPUs (AMD EPYC).", "Together these used 7.5 vCPU-minutes."]}}